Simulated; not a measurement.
{"formula": "InAlP2", "space_group": "P-4m2", "property": "a dopant's or impurity's charge states, levels and formation energy", "of": {"defect": "Au on In's site"}, "series": ["Guests on In's site in InAlP2 (P-4m2)", "Au on In's site in different crystals"], "results": {"r²SCAN": {"method": {"name": "r²SCAN supercell at one k-point, searched from several starting structures in PBEsol, corrected for its size, and set against HSE06's band edges, with the energies of the states that are stable or nearly so from a larger supercell of 96 atoms", "program": "VASP 6.6.1 for the supercells and the alignment of the band edges, and our DFT code for the host's permittivities, gap in HSE06 and competing phases, with our own scripts for the search, the relaxations and the size correction", "known_error": "As it's run here, against 33 measured levels of 4d and 5d metals on a site (21 in Si or Ge), this method was 0.18 eV off on average, or 14% of the gap (35% at worst), and mostly too high, where guessing mid-gap is 26% off. Any that it didn't find in the gap (5) count as at its edge. That passed our mark. The tests of the method as it's run here weren't blind: the calculation, and our rules for which values count, were refined after results on those cases had been seen, though nothing was fitted to them. Formation energies were checked only for 8 interstitial 3d metals in Si, and were 0.43 eV (16%) from measured ones on average, and mostly too low.", "formation_energies": "They are VASP's, all raised by 0.02 eV, which is our DFT code's difference from it on single points at a charge of −1, each with its own elements. That is because VASP's PAW files here are lighter."}, "values": {"host_band_gap_in_HSE06_eV": 2.27, "stable_charges": [1, 0, -1, -2], "transition_levels": [{"charges": "+1/0", "above_valence_band_eV": 0.35, "below_conduction_band_eV": 1.92}, {"charges": "0/-1", "above_valence_band_eV": 0.73, "below_conduction_band_eV": 1.54}, {"charges": "-1/-2", "above_valence_band_eV": 1.33, "below_conduction_band_eV": 0.93}], "formation_energy_with_fermi_level_at_valence_band_top_eV": {"+1": 1.57, "0": 1.92, "-1": 2.65, "-2": 3.99}, "formation_energy_with_fermi_level_in_mid_gap_eV": 1.52, "growth_for_these_energies": {"favours_the_defect": "most", "chemical_potentials_from_elements_at_0_K_eV": {"Au": -0.06, "In": -0.5}, "in_equilibrium_with": ["the phases into which the crystal would decompose, in its place", "solid AuP from Alexandria", "solid InP from the Materials Project"]}, "unpaired_electrons": {"+1": 1, "0": null, "-1": 1, "-2": 0}, "capture_of_a_carrier": {"charge_before": -2, "captures": "hole", "zero_phonon_line_eV": 1.33, "relaxation_energy_eV": 0.14, "mean_phonon_energy_meV": 36, "huang_rhys_factor": 3.9, "classical_barrier_to_nonradiative_capture_eV": 2.52, "emission_peak_if_radiative_eV": 1.19, "emission_width_at_300_K_eV": 0.22}}, "bader_charges": {"method": "Bader's partition of r²SCAN's density in our DFT code, on VASP's structures and spins, in units of e. They are usually much smaller than formal charges.", "by_the_cell's_charge": {"+1": {"guest": -0.11, "atom_that_it_replaces": 0.97, "nearest_neighbours": [{"element": "P", "count": 4, "mean_charge": -1.22, "in_the_perfect_crystal": -1.58}]}, "0": {"guest": -0.12, "atom_that_it_replaces": 0.97, "nearest_neighbours": [{"element": "P", "count": 4, "mean_charge": -1.33, "in_the_perfect_crystal": -1.58}]}, "−1": {"guest": -0.16, "atom_that_it_replaces": 0.97, "nearest_neighbours": [{"element": "P", "count": 4, "mean_charge": -1.43, "in_the_perfect_crystal": -1.58}]}, "−2": {"guest": -0.22, "atom_that_it_replaces": 0.97, "nearest_neighbours": [{"element": "P", "count": 4, "mean_charge": -1.53, "in_the_perfect_crystal": -1.58}]}}}, "second_code": {"method": "Our DFT code repeated the stable states in r²SCAN as single points on VASP's structures and spins, with its own PAW files and its own energies of the elements. It then searched each for a lower electronic state, with the spin free and the atoms held. The structures, the band edges, any change in a larger supercell and any hydrogen-like estimate are taken from the first calculation, so those aren't checked.", "levels_above_valence_band": {"(+1/0)": {"VASP_eV": 0.35, "dft_eV": 0.36, "difference_as_percent_of_the_gap": 0.4}, "(0/−1)": {"VASP_eV": 0.73, "dft_eV": 0.73, "difference_as_percent_of_the_gap": -0.2}, "(−1/−2)": {"VASP_eV": 1.33, "dft_eV": 1.33, "difference_as_percent_of_the_gap": -0.3}}, "formation_energy_from_the_elements_in_mid_gap": {"VASP_eV": 1.94, "dft_eV": 1.96, "difference_as_percent": 1.0}, "search_by_charge": {"+1": "It found no state more than 0.05 eV lower.", "0": "It found no state more than 0.05 eV lower.", "−1": "It found no state more than 0.05 eV lower.", "−2": "It found no state more than 0.05 eV lower."}}, "g0w0": {"method": "Our DFT code ran G₀W₀ from r²SCAN, without spin–orbit coupling, on the host's own cell, with a k-mesh of 4×4×3, and on the defect's closed shells, with the supercell's 48 sites and one k-point. A closed shell's quasiparticle gives the level with the atoms held, and our own code corrects that for the cell's size, taking its charge as a point. VASP's energy of the relaxation that follows is added where an electron leaves, and subtracted where one arrives. A level that takes several electrons at once is the mean of its steps. These levels weren't converged in the cell's size or checked against measurements, and a d or f level can depend strongly on the functional from which G₀W₀ starts.", "host's_gap_eV": 2.49, "levels": {"(−1/−2)": {"r²SCAN's_level_as_percent_of_HSE06's_gap": 59, "G₀W₀'s_level_above_its_valence_band_eV": 1.39, "as_percent_of_its_gap": 56, "steps": [{"from_charge": -2, "to_charge": -1, "G₀W₀'s_level_with_the_atoms_held_eV": 1.34, "r²SCAN's_relaxation_energy_eV": 0.14, "change_in_a_larger_supercell_eV": -0.09}]}}}}, "HSE06": {"method": {"name": "HSE06 supercell at one k-point, with the atoms relaxed from where r²SCAN left them after a search in PBEsol, and corrected for its size, with r²SCAN's changes of energy in a larger supercell of 96 atoms", "program": "Our DFT code, after the semilocal runs in VASP 6.6.1, with our own scripts for the search, the relaxations and the size correction", "known_error": "As it's run here, against 33 measured levels of 4d and 5d metals on a site (21 in Si or Ge), this method was 0.12 eV off on average, or 10% of the gap (32% at worst), and mostly too high, where guessing mid-gap is 26% off. Any that it didn't find in the gap (6) count as at its edge. That passed our mark. The tests of the method as it's run here weren't blind: the calculation, and our rules for which values count, were refined after results on those cases had been seen, though nothing was fitted to them."}, "values": {"host_band_gap_eV": 2.27, "stable_charges": [1, 0, -1, -2], "transition_levels": [{"charges": "+1/0", "above_valence_band_eV": 0.23, "below_conduction_band_eV": 2.04}, {"charges": "0/-1", "above_valence_band_eV": 0.62, "below_conduction_band_eV": 1.65}, {"charges": "-1/-2", "above_valence_band_eV": 1.23, "below_conduction_band_eV": 1.03}], "capture_of_a_carrier": {"charge_before": -2, "captures": "hole", "zero_phonon_line_eV": 1.23, "relaxation_energy_eV": 0.17, "mean_phonon_energy_meV": 37, "huang_rhys_factor": 4.4, "classical_barrier_to_nonradiative_capture_eV": 1.73, "emission_peak_if_radiative_eV": 1.07, "emission_width_at_300_K_eV": 0.23}}}, "DD-RSH-CAM": {"method": {"name": "DD-RSH-CAM supercell at one k-point, with the atoms relaxed from where r²SCAN left them after a search in PBEsol, and corrected for its size, with r²SCAN's changes of energy in a larger supercell of 96 atoms", "program": "Our DFT code, after the semilocal runs in VASP 6.6.1, with our own scripts for the search, the relaxations and the size correction", "known_error": "As it's run here, against 31 measured levels of 4d and 5d metals on a site (21 in Si or Ge), this method was 0.17 eV off on average, or 13% of the gap (32% at worst), and mostly too high, where guessing mid-gap is 25% off. Any that it didn't find in the gap (6) count as at its edge. That passed our mark. It gave no value for 2 more. The tests of the method as it's run here weren't blind: the calculation, and our rules for which values count, were refined after results on those cases had been seen, though nothing was fitted to them."}, "values": {"host_band_gap_eV": 2.38, "stable_charges": [1, 0, -1, -2], "transition_levels": [{"charges": "+1/0", "above_valence_band_eV": 0.3, "below_conduction_band_eV": 2.07}, {"charges": "0/-1", "above_valence_band_eV": 0.7, "below_conduction_band_eV": 1.68}, {"charges": "-1/-2", "above_valence_band_eV": 1.3, "below_conduction_band_eV": 1.08}], "capture_of_a_carrier": {"charge_before": -2, "captures": "hole", "zero_phonon_line_eV": 1.3, "relaxation_energy_eV": 0.17, "mean_phonon_energy_meV": 37, "huang_rhys_factor": 4.6, "classical_barrier_to_nonradiative_capture_eV": 1.9, "emission_peak_if_radiative_eV": 1.13, "emission_width_at_300_K_eV": 0.24}}}}, "agreement": "The functionals r²SCAN, HSE06 and DD-RSH-CAM agree that this defect can turn positive (a donor level) or negative (an acceptor level), and that it is stable at a charge of +1, 0, −1 and −2. A level counts here however deep it is, and needn't dope the crystal. Of the levels that can be compared, (+1/0) differs most: r²SCAN, HSE06 and DD-RSH-CAM put it 15%, 10% and 13% of the way up their gaps, and differ by 5% of the gap. These results aren't independent: the hybrids start from r²SCAN's structures and spins, or from each other's, and try no other charge, and r²SCAN takes HSE06's band edges.", "formation_energy_from_the_elements_in_mid_gap": {"about": "The guest comes from its element at 0 K, and any atom that it replaces returns to its own, so no compound limits their chemical potentials. The Fermi level is in the middle of HSE06's gap, and each method has its own lowest charge there. The elements have r²SCAN's structures and magnetic orders in each method, but for weak moments and moves worth under 0.05 eV, and any change that r²SCAN found in a larger supercell is added in each. Unless it's noted otherwise, the r²SCAN and rev-vdW-DF2 values are VASP's, shifted by our DFT code's difference from it on single points in r²SCAN. The HSE06 value comes from the same code and supercells as its levels, with no dispersion forces. The rev-vdW-DF2 value comes from single points in VASP on r²SCAN's structures and spins, at each charge within 0.5 eV of the lowest in r²SCAN. HSE06's and rev-vdW-DF2's formation energies haven't been checked against measurements.", "r²SCAN": {"program": "VASP, shifted towards our DFT code", "charge": -1, "energy_eV": 1.96}, "HSE06": {"program": "our DFT code", "charge": -1, "energy_eV": 1.96, "by_charge_with_fermi_level_at_valence_band_top_eV": {"+1": 2.24, "0": 2.47, "−1": 3.09, "−2": 4.32}}, "rev-vdW-DF2": {"program": "VASP, shifted towards our DFT code", "charge": -1, "energy_eV": 1.58}, "agreement": {"on_the_sign": "they agree", "spread_eV": 0.38, "spread_as_percent_of_the_mean_size": 21}}, "explaining_quantities": {"about": "These are for the first supercell, and the charges that came out stable, except those whose energy is only an estimate. Each functional relaxes from the last one's structure, and stops once it's predicted to gain under 8 meV more (16 in r²SCAN, after its first step), so distances may be a few hundredths of an Å off its own minimum, or still the last one's. One k-point can split bonds that should be equal, by as much as 6% for a soft centre in a narrow gap, and so a splitting of that size doesn't show a real distortion. A guest's move off its site may be false too. Orbitals are Kohn–Sham ones at the supercell's one k-point, which misses the band edges, and count from that functional's own valence-band top with no correction for the cell's charge, so they aren't transition levels. The nearest atoms needn't all be bonded.", "host_band_edges_on_r²SCAN's_structure_with_the_mean_potentials_aligned": {"r²SCAN": {"valence_band_top_eV": 0.0, "conduction_band_bottom_eV": 1.92}, "HSE06": {"valence_band_top_eV": -0.27, "conduction_band_bottom_eV": 2.0}}, "host_static_permittivity_in_r²SCAN_principal_values": [10.9, 10.9, 11.0], "r²SCAN": {"moments_and_shares": "within VASP's atomic spheres", "nearest_atoms_of_the_replaced_atom_Å": {"P": [2.54, 2.54, 2.54, 2.54]}, "by_charge": {"+1": {"nearest_atoms_Å": {"P": [2.44, 2.45, 2.45, 2.46]}, "guest_off_its_site_Å": 0.02, "largest_move_of_a_host_atom_Å": 0.16, "the_cell's_moment_μB": 1, "moment_on_the_guest_μB": 0.14, "highest_filled_orbital": {"eV": -0.13, "percent_on_the_guest": 24}, "lowest_empty_orbital": {"eV": 0.13, "percent_on_the_guest": 28}}, "0": {"is_settled": false, "nearest_atoms_Å": {"P": [2.46, 2.46, 2.46, 2.47]}, "guest_off_its_site_Å": 0.01, "largest_move_of_a_host_atom_Å": 0.12, "the_cell's_moment_μB": 2, "moment_on_the_guest_μB": 0.32, "highest_filled_orbital": {"eV": 0.08, "percent_on_the_guest": 28}, "lowest_empty_orbital": {"eV": 0.46, "percent_on_the_guest": 32}}, "-1": {"nearest_atoms_Å": {"P": [2.45, 2.46, 2.47, 2.48]}, "guest_off_its_site_Å": 0.03, "largest_move_of_a_host_atom_Å": 0.13, "the_cell's_moment_μB": 1, "moment_on_the_guest_μB": 0.18, "highest_filled_orbital": {"eV": 0.41, "percent_on_the_guest": 34}, "lowest_empty_orbital": {"eV": 0.75, "percent_on_the_guest": 36}}, "-2": {"nearest_atoms_Å": {"P": [2.45, 2.46, 2.47, 2.47]}, "guest_off_its_site_Å": 0.03, "largest_move_of_a_host_atom_Å": 0.1, "the_cell's_moment_μB": 0, "highest_filled_orbital": {"eV": 0.76, "percent_on_the_guest": 38}, "lowest_empty_orbital": {"eV": 2.29, "percent_on_the_guest": 3}}}}, "HSE06": {"moments_and_shares": "Hirshfeld's and Voronoi's, in our DFT code", "nearest_atoms_of_the_replaced_atom_Å": {"P": [2.54, 2.54, 2.54, 2.54]}, "by_charge": {"+1": {"nearest_atoms_Å": {"P": [2.43, 2.44, 2.46, 2.46]}, "guest_off_its_site_Å": 0.02, "largest_move_of_a_host_atom_Å": 0.18, "the_cell's_moment_μB": 1, "moment_on_the_guest_μB": 0.18, "highest_filled_orbital": {"eV": -0.18, "percent_on_the_guest": 13}, "lowest_empty_orbital": {"eV": 0.48, "percent_on_the_guest": 18}}, "0": {"nearest_atoms_Å": {"P": [2.46, 2.46, 2.46, 2.46]}, "guest_off_its_site_Å": 0.01, "largest_move_of_a_host_atom_Å": 0.13, "the_cell's_moment_μB": 2, "moment_on_the_guest_μB": 0.42, "highest_filled_orbital": {"eV": 0.02, "percent_on_the_guest": 16}, "lowest_empty_orbital": {"eV": 0.81, "percent_on_the_guest": 20}}, "-1": {"nearest_atoms_Å": {"P": [2.44, 2.46, 2.47, 2.48]}, "guest_off_its_site_Å": 0.02, "largest_move_of_a_host_atom_Å": 0.14, "the_cell's_moment_μB": 1, "moment_on_the_guest_μB": 0.24, "highest_filled_orbital": {"eV": 0.33, "percent_on_the_guest": 19}, "lowest_empty_orbital": {"eV": 1.14, "percent_on_the_guest": 23}}, "-2": {"nearest_atoms_Å": {"P": [2.45, 2.46, 2.46, 2.47]}, "guest_off_its_site_Å": 0.02, "largest_move_of_a_host_atom_Å": 0.1, "the_cell's_moment_μB": 0, "highest_filled_orbital": {"eV": 0.68, "percent_on_the_guest": 22}, "lowest_empty_orbital": {"eV": 2.68, "percent_on_the_guest": 1}}}}, "DD-RSH-CAM": {"moments_and_shares": "Hirshfeld's and Voronoi's, in our DFT code", "nearest_atoms_of_the_replaced_atom_Å": {"P": [2.54, 2.54, 2.54, 2.54]}, "by_charge": {"+1": {"nearest_atoms_Å": {"P": [2.44, 2.45, 2.47, 2.47]}, "guest_off_its_site_Å": 0.03, "largest_move_of_a_host_atom_Å": 0.17, "the_cell's_moment_μB": 1, "moment_on_the_guest_μB": 0.17, "highest_filled_orbital": {"eV": -0.19, "percent_on_the_guest": 12}, "lowest_empty_orbital": {"eV": 0.64, "percent_on_the_guest": 16}}, "0": {"nearest_atoms_Å": {"P": [2.47, 2.47, 2.47, 2.47]}, "guest_off_its_site_Å": 0.01, "largest_move_of_a_host_atom_Å": 0.13, "the_cell's_moment_μB": 2, "moment_on_the_guest_μB": 0.39, "highest_filled_orbital": {"eV": -0.01, "percent_on_the_guest": 14}, "lowest_empty_orbital": {"eV": 0.98, "percent_on_the_guest": 18}}, "-1": {"nearest_atoms_Å": {"P": [2.45, 2.46, 2.48, 2.49]}, "guest_off_its_site_Å": 0.03, "largest_move_of_a_host_atom_Å": 0.13, "the_cell's_moment_μB": 1, "moment_on_the_guest_μB": 0.23, "highest_filled_orbital": {"eV": 0.31, "percent_on_the_guest": 17}, "lowest_empty_orbital": {"eV": 1.3, "percent_on_the_guest": 21}}, "-2": {"nearest_atoms_Å": {"P": [2.46, 2.47, 2.47, 2.48]}, "guest_off_its_site_Å": 0.02, "largest_move_of_a_host_atom_Å": 0.1, "the_cell's_moment_μB": 0, "highest_filled_orbital": {"eV": 0.65, "percent_on_the_guest": 19}, "lowest_empty_orbital": {"eV": 2.8, "percent_on_the_guest": 1}}}}}, "structure": {"host": {"relaxed_in": "r²SCAN", "relaxed_by": "our DFT code", "cell": {"a": 4.016, "c": 5.694}, "sites": [["In", "1a", 0, 0, 0], ["Al", "1c", 0.5, 0.5, 0.5], ["P", "2g", 0, 0.5, 0.2724]], "starting_structure": "a calculated one, made by putting other elements into a structure from the Materials Project or the Crystallography Open Database and relaxing it with the learned potential PET-OMat"}, "defect_in_r²SCAN": {"supercell_vectors_Å": [[-4.016, -8.033, -5.694], [4.016, -8.033, 5.694], [-8.033, 4.016, 5.694]], "the_16_nearest_atoms_from_the_guest_by_charge_Å": {"+1": [["P", -0.06, -1.85, 1.59], ["P", 0.03, 1.88, 1.56], ["P", 1.87, 0.06, -1.58], ["P", -1.89, -0.03, -1.57], ["In", -0.02, -3.91, -0.02], ["In", 3.92, 0.03, -0.02], ["In", -3.94, 0.01, 0.0], ["In", 0.03, 3.94, -0.04], ["Al", 2.0, -1.95, 2.87], ["Al", 1.96, -1.97, -2.89], ["Al", -1.96, 2.03, -2.87], ["Al", -2.03, 1.98, 2.86], ["Al", 2.04, 2.01, 2.88], ["Al", -1.99, -2.03, -2.89], ["Al", -2.07, -1.98, 2.89], ["Al", 2.0, 2.06, -2.9]], "0, not settled": [["P", -0.01, -1.91, 1.56], ["P", 1.88, -0.01, -1.59], ["P", -0.01, 1.91, 1.56], ["P", -1.9, 0.0, -1.57], ["In", 3.91, 0.0, -0.02], ["In", -3.93, 0.0, -0.01], ["In", 0.01, 3.94, 0.0], ["In", -0.02, -3.94, 0.0], ["Al", 1.99, 2.0, 2.86], ["Al", 1.99, -1.99, 2.86], ["Al", -2.02, -1.99, 2.86], ["Al", -1.99, 2.01, -2.86], ["Al", 1.98, 2.0, -2.88], ["Al", -1.99, -2.02, -2.86], ["Al", -2.02, 2.0, 2.86], ["Al", 1.98, -2.01, -2.89]], "-1": [["P", -0.05, -1.87, 1.58], ["P", 0.02, 1.91, 1.55], ["P", 1.93, 0.06, -1.54], ["P", -1.95, -0.01, -1.52], ["In", -0.03, -3.9, 0.03], ["In", 0.0, 3.94, 0.0], ["In", 3.95, 0.04, -0.05], ["Al", 1.99, -1.92, -2.84], ["In", -3.97, 0.01, -0.03], ["Al", 1.96, -1.97, 2.85], ["Al", -2.01, 1.98, -2.82], ["Al", -1.99, 2.0, 2.83], ["Al", -2.03, -1.96, -2.84], ["Al", 2.01, 2.01, -2.86], ["Al", 2.0, 2.04, 2.85], ["Al", -2.03, -1.98, 2.87]], "-2": [["P", 1.91, 0.0, -1.54], ["P", -0.03, -1.93, 1.53], ["P", -0.02, 1.94, 1.53], ["P", -1.94, 0.0, -1.52], ["In", 3.92, 0.01, -0.05], ["In", -0.03, -3.94, 0.05], ["In", -0.03, 3.96, 0.05], ["In", -3.97, 0.01, -0.04], ["Al", 1.98, 1.96, -2.83], ["Al", 1.93, -2.02, 2.83], ["Al", 1.93, 2.03, 2.83], ["Al", 2.0, -1.96, -2.83], ["Al", -2.04, -1.95, -2.81], ["Al", -1.99, -2.0, 2.82], ["Al", -2.05, 1.96, -2.81], ["Al", -1.98, 2.02, 2.82]]}}}, "notes": {"on all the methods": ["Charges from +2 to −2 were calculated, in a supercell of 48 atoms whose images lie 10.6 Å apart. There, at one mean-value k-point, away from Γ, VASP relaxed 37 defect structures with PBEsol, and then, with r²SCAN, the best at each charge that the defect held. A relaxation stops, often at its first step in the second functional, once it is predicted to gain under 4 meV more in the first or 8 meV in the second (16 after its first step), and that gain is counted. One that runs out of steps may have up to 50 meV left. The size correction (after Kumagai and Oba) uses a static permittivity of 10.9 to 11.0 by axis. Of the structures in PBEsol, 20 began from random distortions, at charges of +2, +1, 0, −1 and −2. Where PBEsol left other forms near the best there, the lowest few were relaxed in r²SCAN too. That stage found no clearly lower state that is counted.", "An electron that might trap itself beside it wasn't sought.", "Only the nearest neighbours are listed, so longer bonds may be left out.", "Every value leaves out spin–orbit coupling, which in r²SCAN narrows the host's gap by 0.05 eV (3%). It is strong in the 5d shell of Au, so any level or spin that involves that shell is less sure.", "The host was relaxed with its symmetry kept. On a coarser k-mesh that both codes took, VASP's gap with the supercell's PAW files differs from our DFT code's in HSE06 by +0.003 eV (+0.1%), and in DD-RSH-CAM by +0.011 eV (+0.5%).", "DD-RSH-CAM's share of exact exchange comes from the electronic permittivity in r²SCAN, and wasn't made self-consistent. Fitted to the screening in the random-phase approximation on r²SCAN's bands, its inverse range is 1.22 Å⁻¹.", "The search can still miss a lower structure. In 91 settled defects of a random sample, twelve further random starting structures at each charge that they held lowered the least energy at some Fermi level by over 0.1 eV in 11, in r²SCAN's first supercell. The median of those falls was 0.4 eV (17% of the gap), and the largest 1.9 eV. Counting unstable charges too, 27 of 424 states fell by over 0.1 eV. This record's values include no such further random structures.", "To scale any error here, 0.1 eV is 4.4% of this crystal's gap in HSE06. The tests and other runs of ours that the methods' notes cite mostly used earlier builds of the programs."], "on r²SCAN": ["Aligned by the mean electrostatic potential, HSE06's valence-band top lies 0.27 eV below r²SCAN's, and its conduction-band bottom 0.08 eV above r²SCAN's, whose gap is 1.92 eV with the supercell's settings. Unless it is said below, a deep level stays put while those edges move, so its depth changes by that edge's shift.", "With r²SCAN, VASP also relaxed the states that are stable or nearly so in a larger supercell, of 96 atoms whose images lie 13.9 Å apart, and corrected them likewise. That changed their energies by −0.09 eV at +2, −0.02 eV at +1, +0.11 eV at 0, +0.03 eV at −1 and −0.06 eV at −2. The results include those changes, while the structures and the relaxation that follows a capture are the first cell's. Any other charge takes the change of the nearest one that was repeated. Counting from the valence-band top, the first cell alone gave (+1/0) at 0.22 eV; (0/−1) at 0.82 eV; (−1/−2) at 1.43 eV. A still larger cell might move (+1/0) by up to as much again, either way.", "At a charge of 0, with two unpaired electrons and 76% of the atoms' spin on one Au and four P, it has 4 P at 2.46 Å, where In had 4 P at 2.54 Å. At a charge of −1, with one unpaired electron and 72% of the atoms' spin on one Au and two P, it has 4 P at 2.45 to 2.48 Å, where In had 4 P at 2.54 Å. At a charge of +1, with one unpaired electron and 63% of the atoms' spin on one Au and two P, it has 4 P at 2.45 Å, where In had 4 P at 2.54 Å. At a charge of −2, it has 4 P at 2.46 Å, where In had 4 P at 2.54 Å.", "These energies put the crystal 14 meV per atom above its competing phases of other formulas, which is within the functional's error, so it is taken as level with them, which narrows the chemical potentials' range or fixes them.", "At a charge of −2 the defect can capture a hole from the valence-band top, which frees 1.33 eV. The atoms then move, by 1.5 amu^½ Å in mass-weighted distance, and give 0.14 eV to phonons, so the emission peaks at 1.19 eV. Of that relaxation, 0.05 eV is the correction for the cell's size, mostly for the ions' polarisation beyond it. The motion and its forces are only those within the cell. By the forces that set off that motion, the phonons' mean energy is 36 meV, and so the Huang–Rhys factor is 3.9. That makes the band 0.17 eV wide at half its height in the cold, and 0.22 eV at 300 K. The two states' parabolas cross 2.5 eV up, which is the classical barrier to capture without light. Any error in HSE06's gap passes into these energies. Stiff modes rule the phonons' mean energy, so the Huang–Rhys factor is a lower bound. This isn't the light of a transition within Au's own d or f shells, which wasn't calculated. In our tests of an earlier version of this method in GaN, emission peaks were 0.15 to 0.9 eV too low, or 4 to 26% of its gap.", "Where Au has a partly filled d or f shell, its levels are less sure, since r²SCAN misplaces such a shell. The spin isn't settled, since in the first supercell, with no unpaired electrons the charge of 0 lies only about 0.05 eV higher than with two.", "These numbers aren't settled, and are only for information. With the Fermi level at the valence-band top, the formation energy came out at 1.68 eV at a charge of +2.", "With the Fermi level less than 0.27 eV below the conduction-band bottom its energy is below zero, so it would form until it had pushed the Fermi level back.", "The chemical potentials rest on energies at 0 K in r²SCAN, by our DFT code, of the elements, the host and any competing phases, each relaxed within its symmetry and searched for lower magnetic states in small cells. Those phases were picked from lists of known and predicted crystals by earlier calculations and learned potentials' estimates, so one may have been missed. Unmeasured cells that seem to be only the host with a little of the guest weren't counted.", "The formation energy depends only on the difference between the two chemical potentials, and other pairs may give the same.", "The potentials depend on a compound of which our lists have no measured structure. If it isn't really so stable, the defect would usually cost less."], "on HSE06": ["Our DFT code then relaxed the perfect cell and six of the defect's structures in HSE06, on the same lattice. The perfect cell's atoms hardly moved. The valence-band top and the gap of 2.27 eV are HSE06's by our DFT code for the crystal's own cell, whose atoms were relaxed likewise, but on a k-mesh and with its symmetry kept. That hardly changed the gap.", "At each structure's end our DFT code searched for a lower electronic state, with the net spin free. The atoms were held in that search, so it can miss a state that is lower only once they have moved. For the states that count it found none more than 0.03 eV lower.", "With r²SCAN, VASP also relaxed the states that are stable or nearly so in a larger supercell, of 96 atoms whose images lie 13.9 Å apart, and corrected them likewise. That changed their energies by −0.09 eV at +2, −0.02 eV at +1, +0.11 eV at 0, +0.03 eV at −1 and −0.06 eV at −2. HSE06 wasn't run in that cell, and its energies at those charges are given the same changes. A still larger cell might move a level by up to as much again, either way. Any other charge takes the change of the nearest one that was repeated.", "As the Fermi level rises through the gap, the defect's charge goes from +1 to 0, then −1, then −2. (+1/0) lies 0.23 eV above the valence-band top and 2.04 eV below the conduction-band bottom. (0/−1) lies 0.62 eV above the valence-band top and 1.65 eV below the conduction-band bottom. (−1/−2) lies 1.23 eV above the valence-band top and 1.03 eV below the conduction-band bottom.", "Counting from the valence-band top, the study from r²SCAN's energies, in the same gap, has (+1/0) at 0.35 eV; (0/−1) at 0.73 eV; (−1/−2) at 1.33 eV.", "At a charge of 0, with two unpaired electrons and 69% of the atoms' spin on one Au and four P, it has 4 P at 2.46 Å, where In had 4 P at 2.54 Å. At a charge of +1, with one unpaired electron and 60% of the atoms' spin on two P and one Au, it has 4 P at 2.43 to 2.46 Å, where In had 4 P at 2.54 Å. At a charge of −1, with one unpaired electron and 65% of the atoms' spin on one Au and two P, it has 4 P at 2.44 to 2.48 Å, where In had 4 P at 2.54 Å. At a charge of −2, it has 4 P at 2.46 Å, where In had 4 P at 2.54 Å.", "The defect's own relaxation in HSE06 gained 0.01 eV at +2, 0.01 eV at +1, 0.00 eV at 0, 0.01 eV at −1 and 0.01 eV at −2.", "At a charge of −2 the defect can capture a hole from the valence-band top, which frees 1.23 eV. The atoms then move, by 1.5 amu^½ Å in mass-weighted distance, and give 0.17 eV to phonons, so the emission peaks at 1.07 eV. Of that relaxation, 0.05 eV is the correction for the cell's size, mostly for the ions' polarisation beyond it. The motion and its forces are only those within the cell. By the forces that set off that motion, the phonons' mean energy is 37 meV, and so the Huang–Rhys factor is 4.4. That makes the band 0.18 eV wide at half its height in the cold, and 0.23 eV at 300 K. The two states' parabolas cross 1.7 eV up, which is the classical barrier to capture without light. Any error in HSE06's gap passes into these energies. Stiff modes rule the phonons' mean energy, so the Huang–Rhys factor is a lower bound. This isn't the light of a transition within Au's own d or f shells, which wasn't calculated. This hybrid's light, as it's calculated here, wasn't checked against measurement.", "Where Au has a partly filled d or f shell, its levels are less sure, since its starting structures and spins come from semilocal functionals, and a hybrid too can misplace such a shell."], "on DD-RSH-CAM": ["Our DFT code then relaxed the perfect cell and six of the defect's structures in DD-RSH-CAM, on the same lattice. The perfect cell's atoms moved by up to 0.01 Å, which gained 0.00 eV, and the defect's structures were given the same moves beforehand. The valence-band top and the gap of 2.38 eV are DD-RSH-CAM's by our DFT code for the crystal's own cell, whose atoms were relaxed likewise, but on a k-mesh and with its symmetry kept. That hardly changed the gap. DD-RSH-CAM's share of exact exchange falls from 100% at short range to 12% at long range, which is the inverse of the crystal's electronic permittivity, and is half way between at 0.4 Å.", "At each structure's end our DFT code searched for a lower electronic state, with the net spin free. The atoms were held in that search, so it can miss a state that is lower only once they have moved. For the states that count it found none more than 0.03 eV lower.", "With r²SCAN, VASP also relaxed the states that are stable or nearly so in a larger supercell, of 96 atoms whose images lie 13.9 Å apart, and corrected them likewise. That changed their energies by −0.09 eV at +2, −0.02 eV at +1, +0.11 eV at 0, +0.03 eV at −1 and −0.06 eV at −2. DD-RSH-CAM wasn't run in that cell, and its energies at those charges are given the same changes. A still larger cell might move a level by up to as much again, either way. Any other charge takes the change of the nearest one that was repeated.", "As the Fermi level rises through the gap, the defect's charge goes from +1 to 0, then −1, then −2. (+1/0) lies 0.30 eV above the valence-band top and 2.07 eV below the conduction-band bottom. (0/−1) lies 0.70 eV above the valence-band top and 1.68 eV below the conduction-band bottom. (−1/−2) lies 1.30 eV above the valence-band top and 1.08 eV below the conduction-band bottom.", "Counting from the valence-band top, the study from r²SCAN's energies, in HSE06's gap of 2.3 eV, has (+1/0) at 0.35 eV; (0/−1) at 0.73 eV; (−1/−2) at 1.33 eV. That puts (+1/0) 1.92 eV, (0/−1) 1.54 eV and (−1/−2) 0.93 eV below HSE06's conduction-band bottom.", "At a charge of 0, with two unpaired electrons and 68% of the atoms' spin on one Au and four P, it has 4 P at 2.47 Å, where In had 4 P at 2.54 Å. At a charge of +1, with one unpaired electron and 61% of the atoms' spin on two P and one Au, it has 4 P at 2.44 to 2.47 Å, where In had 4 P at 2.54 Å. At a charge of −1, with one unpaired electron and 66% of the atoms' spin on one Au and two P, it has 4 P at 2.45 to 2.49 Å, where In had 4 P at 2.54 Å. At a charge of −2, it has 4 P at 2.47 Å, where In had 4 P at 2.54 Å.", "The defect's own relaxation in DD-RSH-CAM gained 0.01 eV at +2, 0.02 eV at +1, 0.01 eV at 0, 0.01 eV at −1 and 0.01 eV at −2.", "At a charge of −2 the defect can capture a hole from the valence-band top, which frees 1.30 eV. The atoms then move, by 1.6 amu^½ Å in mass-weighted distance, and give 0.17 eV to phonons, so the emission peaks at 1.13 eV. Of that relaxation, 0.05 eV is the correction for the cell's size, mostly for the ions' polarisation beyond it. The motion and its forces are only those within the cell. By the forces that set off that motion, the phonons' mean energy is 37 meV, and so the Huang–Rhys factor is 4.6. That makes the band 0.19 eV wide at half its height in the cold, and 0.24 eV at 300 K. The two states' parabolas cross 1.9 eV up, which is the classical barrier to capture without light. Any error in DD-RSH-CAM's gap passes into these energies. Stiff modes rule the phonons' mean energy, so the Huang–Rhys factor is a lower bound. This isn't the light of a transition within Au's own d or f shells, which wasn't calculated. This hybrid's light, as it's calculated here, wasn't checked against measurement.", "Where Au has a partly filled d or f shell, its levels are less sure, since its starting structures and spins come from semilocal functionals, and a hybrid too can misplace such a shell."]}, "run_times": ["HSE06 single point, with a search for lower states, in our DFT code, 2 runs (48 atoms): 145 to 178 s each on 8 vCPUs (AMD EPYC, Intel Xeon).", "HSE06 relaxation, with a search for lower states, in our DFT code, 7 runs (48 atoms): 47 to 641 s each on 8 vCPUs (AMD EPYC, Intel Xeon).", "HSE06 band edges of the host in our DFT code, 2 runs (4 atoms): 12 to 17 s each on 16 vCPUs (Intel Xeon).", "HSE06 relaxation of the host's own cell in our DFT code (4 atoms): 10 s on 8 vCPUs (Intel Xeon).", "DD-RSH-CAM single point, with a search for lower states, in our DFT code, 2 runs (48 atoms): 170 to 171 s each on 8 vCPUs (AMD EPYC, Intel Xeon).", "DD-RSH-CAM relaxation, with a search for lower states, in our DFT code, 7 runs (48 atoms): 112 to 1,023 s each on 8 vCPUs (AMD EPYC, Intel Xeon).", "DD-RSH-CAM band edges of the host in our DFT code, 2 runs (4 atoms): 14 to 15 s each on 16 vCPUs (Intel Xeon).", "DD-RSH-CAM relaxation of the host's own cell in our DFT code (4 atoms): 28 s on 8 vCPUs (Intel Xeon).", "HSE06 single point of a reference in our DFT code, 2 runs (1 atoms): 9 to 15 s each on 8 vCPUs (AMD EPYC).", "r²SCAN single point, with a search for lower states, in our DFT code, 5 runs (48 atoms): 30 to 117 s each on 8 vCPUs (AMD EPYC, Intel Xeon).", "r²SCAN single point of a reference in our DFT code, 2 runs (1 atoms): 3 to 10 s each on 8 vCPUs (AMD EPYC, Intel Xeon).", "G₀W₀ of the host in our DFT code (4 atoms): 7 s on 16 vCPUs (AMD EPYC).", "G₀W₀ of a doped supercell in our DFT code (48 atoms): 53 s on 16 vCPUs (Intel Xeon)."]}